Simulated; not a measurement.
{"formula": "KLiVCl6", "space_group": "C2", "property": "relaxed structure and formation energy", "method": {"name": "r²SCAN+U+rVV10 (U = 1 eV on V)", "program": "dft", "known_error": "On oxides and halides with a U in our tests, it missed measured formation enthalpies by 0.03 eV per atom and volumes by 2% on average. Its competing phases and elements may have used any of our builds. Put on one zero, their energies agreed within 0.13 meV per atom in nine of ten, but about one magnetic run in fifty ended in another state."}, "notes": ["A learned potential took the relaxation's first steps, and DFT finished it. No distortion of lower symmetry was looked for, except any that an order of spins or orbitals brings, so the crystal may be unstable against one.", "The hull is built from a list of measured and predicted phases of these elements, in the same method. Most of those were relaxed by a learned potential and then loosely by DFT, which in a few left the potential's cell as it was.", "The energies of the metals with a U, and of O₂, F₂ and Cl₂, each have a shift that is fitted to measured formation enthalpies.", "A label such as Cl1 counts that element's sites, in the structure's order.", "The formation energy is relative to bcc K, bcc Li, V's fitted energy and Cl₂'s fitted energy.", "Our list of phases has no other structure of this formula, so none was compared.", "In our tests on five chlorides and bromides, the gap in r²SCAN with a U was up to 1.5 eV too narrow.", "r²SCAN+U+rVV10 can choose the wrong magnetic order, or give one to a crystal that really has none.", "A U can give moments to a compound with one d electron that really has none, as it does the metal SrVO₃, and VO₂, whose ions really pair.", "With a U, an order of the d orbitals can distort a crystal far more than it really does."], "caution": "Some of these results are doubtful; see the notes after them.", "structure": {"cell": {"a": 6.356, "b": 10.866, "c": 6.682, "beta": 90.37}, "sites": [["K", "2a", 0, 0, 0], ["Li", "2b", 0, 0.6739, 0.5], ["V", "2b", 0, 0.3341, 0.5], ["Cl", "4c", 0.1333, 0.4909, 0.6977], ["Cl", "4c", 0.168, 0.1908, 0.6994], ["Cl", "4c", 0.2057, 0.8204, 0.7066]], "relaxed_in": "r²SCAN+U+rVV10 (U = 1 eV on V)", "before_relaxation": {"source": "a calculated one from the Alexandria database", "space_group": "P312", "cell": {"a": 6.44, "c": 6.897}, "sites": [["K", "1a", 0, 0, 0], ["Li", "1d", "1/3", "2/3", 0.5], ["V", "1f", "2/3", "1/3", 0.5], ["Cl", "6l", 0.385, 0.0268, 0.6958]]}}, "values": {"formation_energy_eV_per_atom": -1.639, "energy_above_hull_meV_per_atom": 38, "band_gap_eV": 1.03, "gap_is_direct": true, "least_direct_gap_eV": 1.03, "density_g_per_cm3": 2.23, "volume_Å3_per_atom": 25.64, "magnetic_order": "ferromagnetic", "kind_of_order_is_decided_in_this_method": false, "net_moment_μB_per_formula_unit": 1.0, "dimensions_of_bonding": 3, "is_polar": true, "nearest_neighbours_Å": {"V–Cl": 2.31, "Li–Cl": 2.47, "K–Cl": 3.07}, "neighbours": {"K": "6 Cl (2 at 3.07 and 4 at 3.08 Å) [KCl₆ octahedron, angles 82 to 101°]", "Li": "6 Cl (2 at 2.47, 2 at 2.51 and 2 at 2.53 Å) [LiCl₆ octahedron, angles 76 to 100°]", "V": "6 Cl (4 at 2.31 and 2 at 2.34 Å) [VCl₆ octahedron, angles 85 to 95°]", "Cl1": "1 V at 2.31 Å, 1 Li at 2.53 Å and 1 K at 3.08 Å", "Cl2": "1 V at 2.31 Å, 1 Li at 2.51 Å and 1 K at 3.08 Å", "Cl3": "1 V at 2.34 Å, 1 Li at 2.47 Å and 1 K at 3.07 Å"}, "shortest_distances_of_other_pairs_Å": {"Li–V": 3.62}, "lowest_mixture_of_other_formulas": [{"formula": "K2VCl6", "space_group": "P4/mnc", "share_of_atoms": 0.5, "formation_energy_eV_per_atom": -1.754, "structure_is_by_analogy": true}, {"formula": "VCl4", "space_group": "P2/m", "share_of_atoms": 0.278, "formation_energy_eV_per_atom": -1.225, "structure_is_by_analogy": true}, {"formula": "LiCl", "space_group": "Fm-3m", "share_of_atoms": 0.222, "formation_energy_eV_per_atom": -2.07, "structure_is_from": "the Materials Project"}], "energy_above_that_mixture_meV_per_atom": 38}, "notes_on_the_results": {"notes": ["The lowest orders that were compared lie within 1 meV per magnetic atom of each other, so in this method the crystal would order only below about 10 K, if at all, unless other pairs of spins couple more strongly.", "The crystal's relaxation began in space group P312 with 9 atoms in the primitive cell, and didn't keep that symmetry.", "Through its 6 Cl, Li shares edges with 3 V. Through its 6 Cl, V shares edges with 3 Li. That count leaves out K.", "The magnetic order is undecided, since the lowest states are too close to rank with confidence.", "The gap depends on the order: in r²SCAN+U+rVV10 and on the same k-points, another state, with opposed spins and no net moment, has a gap that is 0.14 eV wider.", "Occupations of the d shells' natural orbitals, out of 1 for each spin, with U = 1 eV on V: V, majority 0.99, 0.42, 0.39, 0.22, 0.21 and minority 0.35, 0.34, 0.16 × 2, 0.11.", "The electrons with a U may settle in several states, and this is the lowest that a search found in this cell. The orbitals with a U have less symmetry than the starting structure, and the atoms were free to follow.", "The band gap is direct, at the zone-boundary point k = (0.5, 0.5, −0.5). Both edges of the gap belong to the majority spin. The valence bands are as high at a point near k = (0.49, 0, 0.43), to within 0.01 eV. Here k is in the reciprocal axes of the conventional cell."]}, "run_times": {"relaxation_and_ground_state": ["The learned potential PET-OMat, first guess at the structure, which DFT may not use (9 atoms): 6 s on 4 vCPUs (AMD EPYC).", "r²SCAN+U+rVV10 single point, 14 runs: from 5 s (9 atoms, 36 k-points, light settings) to 37 s (9 atoms, 45 k-points, spin-polarised) on 4 vCPUs (Intel Xeon), summing to 3.7 min.", "r²SCAN+U+rVV10 single point, 3 runs (18 atoms, spin-polarised, light settings): from 9 s (18 k-points) to 22 s (20 k-points) on 16 vCPUs (Intel Xeon), summing to 45 s.", "r²SCAN+U+rVV10 search for the lowest filling of the orbitals, 3 runs (9 atoms, 12 k-points, spin-polarised, light settings): 16 s to 2.1 min each on 4 vCPUs (Intel Xeon), summing to 4.4 min.", "r²SCAN+U+rVV10 relaxation, 6 runs (spin-polarised): from 8 s (9 atoms, 45 k-points, 4 steps) to 36 s (18 atoms, 96 k-points, 2 steps) on 16 vCPUs, summing to 2.1 min.", "r²SCAN+U+rVV10 single point with band energies, 2 runs (9 atoms, 192 k-points, spin-polarised): 12 s (bands at 101 k-points) and 17 s (bands at 33 k-points) on 16 vCPUs.", "Together these used 86 vCPU-minutes."]}}